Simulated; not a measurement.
{"formula": "Hf2CoSb", "space_group": "P2_1/m", "property": "altermagnetism and spin splitting", "method": {"name": "r²SCAN", "program": "dft", "known_error": "Its classing of a given order agreed with a second analysis for all 137 antiferromagnets in our tests, so it is as sure as the calculated order and structure."}, "notes": ["The values leave out spin–orbit coupling.", "The remaining notes are on the crystal's structure and ground state.", "r²SCAN puts the magnetic metals Cr, Fe and Co too low in energy beside many of their compounds, so one that has been made can seem unstable, most of all where that element is among its competing phases."], "caution": "The crystal's structure or ground state is in some doubt; see the notes after the results.", "values": {"is_altermagnet": false, "largest_spin_moment_within_a_sphere_μB": 0.89}, "structure": {"cell": {"a": 5.605, "b": 3.745, "c": 7.705, "beta": 107.06}, "sites": [["Hf", "2e", 0.1639, 0.25, 0.4023], ["Hf", "2e", 0.7621, 0.25, 0.9484], ["Co", "2e", 0.1133, 0.25, 0.7908], ["Sb", "2e", 0.6125, 0.25, 0.2896]], "relaxed_in": "r²SCAN", "starting_structure": "a calculated one from the Alexandria database"}, "ground_state": {"method": "r²SCAN", "program": "dft", "energy_above_hull_meV_per_atom": 102, "magnetic_order": "antiferromagnetic"}, "notes_on_the_results": {"notes": ["In the calculated order, spins are opposed in all of the Co–Co pairs at 3.75 Å and in half at 4.23 Å. The real crystal's pattern can be another.", "It isn't an altermagnet, since a translation takes one spin's atoms to the other's, which makes the two spins' bands the same at every k-point. None of the orders that were searched is one.", "The remaining notes are on the crystal's structure and ground state.", "Only some starts reach its moments, and DFT often gives such a metal moments that the real one lacks, so this one's may not be real."]}}